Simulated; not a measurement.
{"material": "amorphous SiO₂/largely crystalline HfO₂ with an oxide layer of Ti, at 3.6×10¹⁴ cations/cm²", "family": "thinner and thicker dipole layers between amorphous silica and largely crystalline hafnia", "design": {"dopant": "Ti", "codopant": null, "share": 50, "cations": 4}, "added_cations_1e14_per_cm2": {"Ti": 3.63}, "method": "Learned potentials made this structure. NEP89 quenched the two films, and PET-MAD relaxed them, and then, with every mass set to 25 u, melted the middle of the stack at 5000 K, held it at 3200 K for 4.5 ps, cooled it to 1400 K in 9 ps and then to 100 K, and relaxed it. r²SCAN at 500 eV (PAW, Γ point, dipole correction) then relaxed it for up to 12 steps, towards 0.12 eV/Å. Atoms tagged 0 stayed where the potentials put them, and those tagged 2 moved as one body. The undoped stacks' and crystalline oxides' values were calculated beforehand in the DFT code, with the same PAW files. A threshold shift is the vacuum step of a blank, which is the same stack with a layer of HfO₂, less this stack's. The blank's layer has as many cations as this one. What HSE06 adds to the blank is taken from a blank with eight. No cell was tested for whether bonds still join the silica to the hafnia.", "check_against_measurements": "At this dose the method failed its check. With La, Al and Y, mean shifts from the blank were 0.165 V off, where predicting no shift gives 0.166, though the three came out in the measured order. From the stack with no layer, which wasn't the check's zero, they were 0.05 V off. The measured values were interpolated or scaled from other doses, and the other elements and quantities are unchecked at this one. Measured with Ti alone, in other stacks: about +0.25 V for 1 nm of its oxide (Maeng et al., Applied Physics Letters 96, 082905, 2010).", "limits": "There is no silicon channel, gate metal or fixed charge, and the layer was put at the interface by hand. The potentials have no explicit long-range electrostatics. PET-MAD's energies favour large dipoles more than r²SCAN's do, so it probably exaggerates differences between layers. The slab's free faces can set its gap. The melt's height is fixed by an assumed volume for each oxide, which the added thickness mostly repeats.", "note": "This is one small glass. Its step scatters from glass to glass by 0.6 to 1.2 V, depending on the layer, so only the mean of many is a prediction. A state's shares are as the DFT code divides it among the atoms, and another division would give other shares.", "zero_of_the_shifts": "The blank only adds HfO₂ to HfO₂, which should shift nothing, yet its vacuum step lies 0.21 ± 0.05 V from that of the stack with no layer, for an unknown cause. So the zero of these shifts is unsure by about that much, and those from the blank were mostly more negative than the measured ones. This layer's mean shift is negative from the blank and positive from the stack with no layer, so the calculation doesn't show which way it moves a threshold.", "threshold_shift_of_all_cells_V": {"mean": -0.083, "standard_error": 0.065, "cells": 126, "mean_from_the_stack_with_no_layer": 0.122}, "r2SCAN": {"vacuum_step_hafnia_less_silica_eV": -1.432, "slab_gap_eV": 3.435, "highest_filled_state_shares": {"O": 0.96, "Si": 0.0, "Hf": 0.04, "Ti": 0.0}, "lowest_empty_state_shares": {"O": 0.2, "Si": 0.0, "Hf": 0.03, "Ti": 0.77}, "threshold_shift_V": 0.089, "largest_force_left_eV_per_angstrom": 0.083, "dopants": {"Ti": {"effective_coordination_number": 3.94, "oxygen_bond_angstrom": 1.825, "share_of_its_oxygens_on_Si": 0.29, "share_of_its_oxygens_on_Hf": 0.57}}, "Si_O_Si_bridges": 46, "oxygens_on_one_Si": 4, "O_O_bonds": 0}, "structure_from_the_learned_potentials": {"cell_angstrom": [10.5, 10.5, 28.0], "elements": "O O O O O Si Si O Si Si Si O Si Si O O O Si O Si Si O O Si Si Si O O O O O Si O O O O O O O O Si O O O Si O O O O O O O O Si O O O Si Si O Si Si Si O Si O Si O O O O O Hf O O O Hf O Hf O O O O O O O Hf O O O Hf Hf O O O O Hf O O O O O O Hf Hf O Hf O Hf O O Hf O O Hf Hf O O Hf O Hf O Hf O Hf O Hf O O Hf O Hf O O Hf O O O O O O O Hf Hf Ti O Ti O O O Ti O O Ti O O", "tags": "101011000000111100101101001100010011001110100001010111001011010010110110211222221212112212212221212111111112222111222112211211122212121221211211111111111111", "positions_angstrom": [[9.798, 7.264, 10.681], [6.463, 9.793, 5.354], [8.296, 5.87, 12.328], [7.145, 3.904, 5.735], [5.616, 5.248, 12.356], [9.302, 0.755, 9.091], [5.062, 9.721, 6.192], [4.737, 3.018, 6.278], [2.286, 0.317, 6.272], [1.471, 7.931, 7.54], [6.609, 5.971, 8.627], [3.157, 4.156, 8.008], [2.118, 5.411, 11.869], [9.621, 5.797, 11.381], [1.225, 8.108, 9.12], [3.093, 4.363, 12.637], [5.326, 6.929, 8.252], [5.747, 4.28, 6.47], [2.578, 6.875, 12.271], [3.699, 2.698, 7.468], [0.164, 8.576, 10.237], [4.81, 2.961, 11.203], [3.79, 0.089, 5.636], [4.672, 3.935, 12.507], [8.681, 3.822, 6.303], [6.807, 9.943, 8.621], [9.795, 9.866, 9.778], [5.588, 10.262, 12.355], [4.597, 8.189, 6.082], [6.177, 4.528, 8.02], [0.676, 4.201, 8.647], [3.903, 2.046, 10.201], [8.748, 3.639, 7.922], [8.982, 10.395, 5.415], [0.499, 5.31, 12.14], [6.786, 6.048, 10.207], [1.889, 9.407, 6.983], [8.011, 6.479, 7.906], [9.77, 2.128, 9.832], [7.668, 0.777, 9.03], [2.148, 4.124, 9.26], [4.516, 2.015, 8.686], [2.309, 9.925, 15.493], [9.978, 0.842, 7.631], [9.97, 1.032, 6.015], [5.452, 10.163, 7.731], [8.366, 7.775, 5.592], [2.422, 2.738, 10.074], [2.732, 6.909, 7.288], [1.048, 9.043, 11.49], [0.962, 0.732, 5.407], [0.111, 0.598, 13.741], [3.733, 0.548, 10.782], [1.941, 8.305, 12.606], [9.45, 2.54, 5.656], [2.49, 1.681, 7.145], [6.463, 7.765, 12.253], [7.912, 9.303, 5.933], [6.703, 9.287, 11.68], [6.552, 9.208, 10.05], [9.066, 6.73, 6.647], [6.779, 6.218, 11.813], [4.341, 6.862, 6.943], [4.889, 5.607, 6.038], [3.981, 0.041, 12.316], [9.337, 5.275, 5.965], [9.744, 3.627, 9.182], [8.152, 9.8, 12.221], [0.046, 7.358, 6.977], [2.392, 5.338, 10.273], [9.251, 4.658, 10.303], [7.828, 9.237, 7.567], [9.564, 9.445, 21.106], [5.243, 9.445, 15.288], [1.876, 5.759, 18.406], [0.177, 0.695, 20.827], [6.896, 7.694, 22.197], [5.744, 2.445, 22.636], [4.305, 2.443, 21.117], [2.936, 9.436, 22.579], [10.017, 9.216, 18.949], [0.492, 5.945, 22.642], [7.601, 3.411, 15.824], [5.745, 5.948, 22.636], [3.279, 9.164, 12.755], [9.95, 0.81, 16.537], [6.896, 4.195, 22.202], [2.935, 5.94, 22.59], [3.852, 0.492, 17.696], [0.178, 4.193, 20.83], [9.561, 2.445, 21.109], [0.857, 7.599, 18.726], [2.899, 0.693, 20.631], [5.425, 4.193, 20.82], [2.936, 2.435, 22.595], [8.492, 9.206, 15.05], [9.563, 5.945, 21.105], [4.632, 2.491, 19.002], [0.492, 2.442, 22.646], [6.951, 6.297, 15.039], [9.806, 2.517, 19.042], [1.929, 3.036, 18.157], [7.622, 1.239, 14.199], [0.455, 4.211, 18.625], [8.81, 2.217, 17.374], [4.441, 4.299, 17.105], [6.716, 8.175, 15.467], [5.426, 7.691, 20.811], [4.307, 5.941, 21.116], [2.902, 7.681, 20.631], [8.183, 2.449, 22.574], [6.27, 7.512, 18.666], [4.807, 6.029, 19.048], [2.688, 8.078, 17.815], [1.644, 7.69, 22.216], [1.643, 4.19, 22.222], [8.152, 4.195, 20.617], [0.15, 7.979, 16.812], [3.451, 6.142, 17.262], [8.152, 0.699, 20.617], [6.893, 0.696, 22.2], [7.153, 5.584, 17.928], [3.404, 2.445, 17.127], [8.183, 9.446, 22.567], [8.238, 5.293, 16.168], [7.085, 2.632, 18.474], [5.874, 0.859, 18.409], [2.9, 4.183, 20.638], [0.493, 9.443, 22.643], [4.309, 9.441, 21.108], [5.509, 9.365, 18.876], [1.645, 0.691, 22.218], [9.997, 6.072, 19.032], [0.18, 7.696, 20.822], [5.838, 4.179, 18.643], [5.745, 9.445, 22.63], [8.184, 5.949, 22.569], [7.662, 0.348, 17.586], [8.154, 7.693, 20.615], [7.635, 8.134, 17.274], [5.24, 3.183, 13.829], [5.423, 0.695, 20.815], [9.227, 9.58, 17.13], [3.779, 9.342, 16.646], [8.89, 0.017, 13.76], [5.494, 1.759, 16.406], [1.845, 0.845, 14.485], [2.238, 2.212, 15.535], [2.32, 6.242, 15.631], [0.934, 8.116, 13.856], [0.717, 7.039, 15.297], [5.096, 7.476, 16.923], [9.809, 5.988, 15.144], [6.372, 2.328, 14.947], [3.276, 1.107, 13.304], [9.739, 4.059, 17.039]]}, "structure_after_r2SCAN": {"cell_angstrom": [10.5, 10.5, 28.0], "elements": "O O O O O Si Si O Si Si Si O Si Si O O O Si O Si Si O O Si Si Si O O O O O Si O O O O O O O O Si O O O Si O O O O O O O O Si O O O Si Si O Si Si Si O Si O Si O O O O O Hf O O O Hf O Hf O O O O O O O Hf O O O Hf Hf O O O O Hf O O O O O O Hf Hf O Hf O Hf O O Hf O O Hf Hf O O Hf O Hf O Hf O Hf O Hf O O Hf O Hf O O Hf O O O O O O O Hf Hf Ti O Ti O O O Ti O O Ti O O", "tags": "101011000000111100101101001100010011001110100001010111001011010010110110211222221212112212212221212111111112222111222112211211122212121221211211111111111111", "positions_angstrom": [[9.822, 7.309, 10.722], [6.463, 9.793, 5.354], [8.291, 5.892, 12.324], [7.145, 3.904, 5.735], [5.591, 5.378, 12.343], [9.284, 0.774, 9.082], [5.062, 9.721, 6.192], [4.737, 3.018, 6.278], [2.286, 0.317, 6.272], [1.471, 7.931, 7.54], [6.609, 5.971, 8.627], [3.157, 4.156, 8.008], [2.085, 5.496, 11.862], [9.615, 5.826, 11.376], [1.213, 8.128, 9.116], [3.087, 4.483, 12.644], [5.326, 6.929, 8.252], [5.747, 4.28, 6.47], [2.459, 6.984, 12.269], [3.699, 2.698, 7.468], [0.163, 8.624, 10.231], [4.803, 3.068, 11.199], [3.79, 0.089, 5.636], [4.661, 4.057, 12.495], [8.681, 3.822, 6.303], [6.807, 9.943, 8.621], [9.746, 9.872, 9.762], [5.604, 10.321, 12.4], [4.597, 8.189, 6.082], [6.177, 4.528, 8.02], [0.676, 4.201, 8.647], [3.919, 2.106, 10.21], [8.748, 3.639, 7.922], [8.982, 10.395, 5.415], [0.478, 5.314, 12.135], [6.805, 6.085, 10.199], [1.889, 9.407, 6.983], [8.011, 6.479, 7.906], [9.766, 2.143, 9.83], [7.655, 0.805, 8.988], [2.148, 4.154, 9.263], [4.516, 2.015, 8.686], [2.302, 10.203, 15.523], [9.978, 0.842, 7.631], [9.97, 1.032, 6.015], [5.452, 10.163, 7.731], [8.366, 7.775, 5.592], [2.43, 2.776, 10.085], [2.732, 6.909, 7.288], [1.056, 9.173, 11.445], [0.962, 0.732, 5.407], [0.108, 0.852, 13.802], [3.774, 0.621, 10.813], [1.91, 8.451, 12.6], [9.45, 2.54, 5.656], [2.49, 1.681, 7.145], [6.533, 7.849, 12.227], [7.912, 9.303, 5.933], [6.738, 9.383, 11.705], [6.569, 9.275, 10.076], [9.066, 6.73, 6.647], [6.792, 6.298, 11.8], [4.341, 6.862, 6.943], [4.889, 5.607, 6.038], [4.004, 0.127, 12.35], [9.337, 5.275, 5.965], [9.742, 3.642, 9.182], [8.157, 9.963, 12.269], [0.046, 7.358, 6.977], [2.374, 5.386, 10.266], [9.251, 4.695, 10.285], [7.828, 9.237, 7.567], [9.48, 9.862, 21.174], [5.266, 9.872, 15.392], [1.846, 6.169, 18.474], [0.093, 1.112, 20.895], [6.812, 8.112, 22.265], [5.661, 2.862, 22.705], [4.221, 2.86, 21.185], [2.852, 9.854, 22.647], [9.985, 9.631, 19.034], [0.408, 6.362, 22.71], [7.617, 3.76, 15.836], [5.661, 6.365, 22.705], [3.284, 9.254, 12.767], [9.966, 1.21, 16.648], [6.813, 4.613, 22.27], [2.851, 6.357, 22.658], [3.837, 0.9, 17.739], [0.094, 4.61, 20.898], [9.478, 2.862, 21.177], [0.839, 8.008, 18.814], [2.815, 1.11, 20.7], [5.341, 4.61, 20.889], [2.852, 2.852, 22.664], [8.503, 9.554, 15.144], [9.479, 6.362, 21.173], [4.589, 2.906, 19.061], [0.409, 2.859, 22.714], [6.972, 6.698, 15.109], [9.792, 2.914, 19.123], [1.896, 3.465, 18.116], [7.658, 1.521, 14.241], [0.436, 4.613, 18.716], [8.799, 2.606, 17.455], [4.407, 4.702, 17.162], [6.707, 8.56, 15.575], [5.342, 8.108, 20.879], [4.224, 6.358, 21.184], [2.818, 8.098, 20.699], [8.1, 2.866, 22.642], [6.242, 7.92, 18.743], [4.773, 6.431, 19.124], [2.692, 8.48, 17.909], [1.561, 8.107, 22.284], [1.559, 4.607, 22.29], [8.069, 4.612, 20.686], [0.158, 8.402, 16.9], [3.426, 6.541, 17.333], [8.068, 1.116, 20.685], [6.809, 1.113, 22.268], [7.108, 5.974, 17.969], [3.396, 2.835, 17.144], [8.1, 9.863, 22.635], [8.215, 5.642, 16.231], [7.06, 3.049, 18.546], [5.862, 1.278, 18.475], [2.816, 4.6, 20.706], [0.41, 9.86, 22.712], [4.226, 9.858, 21.176], [5.484, 9.773, 18.925], [1.561, 1.108, 22.286], [9.969, 6.484, 19.108], [0.097, 8.113, 20.89], [5.793, 4.582, 18.718], [5.661, 9.862, 22.698], [8.101, 6.366, 22.637], [7.658, 0.752, 17.669], [8.071, 8.11, 20.683], [7.622, 8.542, 17.382], [5.236, 3.344, 13.835], [5.339, 1.112, 20.883], [9.224, 9.983, 17.207], [3.784, 9.732, 16.723], [8.892, 0.272, 13.782], [5.526, 2.15, 16.487], [1.876, 1.12, 14.506], [2.327, 2.524, 15.492], [2.327, 6.66, 15.698], [0.904, 8.391, 13.861], [0.707, 7.434, 15.389], [5.086, 7.866, 16.984], [9.819, 6.36, 15.256], [6.41, 2.613, 14.996], [3.304, 1.227, 13.306], [9.71, 4.462, 17.146]]}, "run_times": ["melt and quench of 2 cells with the learned potential PET-MAD, 64 runs (156 atoms): 2,020 to 5,730 s each on 4 vCPUs (AMD EPYC, Intel Xeon).", "r²SCAN relaxation, 128 runs (156 atoms): 102 to 724 s each on 16 vCPUs (AMD EPYC, Intel Xeon).", "HSE06 single point, 4 runs (156 atoms): 364 to 575 s each on 16 vCPUs (AMD EPYC)."]}